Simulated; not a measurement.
{"title": "Os dissolved in Nb", "series": ["Guests in Nb, on the host's site", "Os in elemental metals, on the host's site"], "method": "Plane-wave PAW DFT in our DFT code, in a neutral periodic cell of the ideal crystal, of fixed size, at 0 K, with no zero-point energy or spin–orbit coupling. The learned potential PET-OMat-S 1.0 proposed starting structures, and gives none of the values. r²SCAN relaxed them with quicker settings: a 2×2×2 k-mesh, a smearing of 0.2 eV, coarser grids, larger cores for a host's late metals, and plane waves that fade out around 390 eV. r²SCAN's energies are single points at those structures, on a 5×5×5 mesh (interpolated from a coarser one) with that cutoff at 570 eV and a search for lower electronic and magnetic states, and are extrapolated from a smearing of 0.1 eV to none. PBEsol, RPBE and optB86b-vdW gave single points on the coarse mesh, with spin only where r²SCAN has moments and with those structures stretched to each one's own lattice, and take r²SCAN's correction for the mesh.", "definitions": "A solution energy is that of putting one guest atom in the crystal, and is positive where that costs energy. The guest comes from hexagonal close-packed Os. A removed host atom joins the host. A relaxation volume is by how much the defect would swell a free crystal, from the cell's pressure. The strain energy is roughly what that swelling would take off the solution energy, and hasn't been taken off. A route's highest saddle includes the making of any vacancy, and so is its activation energy in equilibrium, along its easiest direction. Routes and sites that aren't listed aren't compared, and may be lower.", "known_errors": "These solution energies haven't been checked against measurements. In metals, solutes' activation energies by vacancies were on average 6% off the measured ones, and their differences 74%. That misses our mark for the differences. In tests, a final mesh 1.6 times as dense moved 9 solution energies by 0.03 eV on average (0.9% of their size, and 0.06 eV at most). Cells of twice the size moved 15 solution energies by 0.05 eV on average (1.4% of their size, and 0.19 eV at most). VASP in our DFT code's place moved 9 solution energies by 0.01 eV on average (0.3% of their size, and 0.03 eV at most).", "host": {"name": "Nb", "structure": "body-centred cubic", "space_group": "Im-3m (229)", "r²SCAN lattice constants, Å": [3.304, 3.304, 3.304], "r²SCAN bulk modulus, GPa": 175, "supercell": "108 sites, at least 14.02 Å from their images"}, "sites": {"on the Nb site": {"solution energy, eV": {"r²SCAN": -1.27, "PBEsol": -1.1, "RPBE": -1.1, "optB86b-vdW": -1.13}, "agreement": "r²SCAN, PBEsol, RPBE and optB86b-vdW put it from -1.27 to -1.10 eV, a spread of 13% of r²SCAN's value.", "in r²SCAN": {"guest's nearest atoms' distances, Å": {"Nb": [2.8, 2.8, 2.8, 2.8, 2.8, 2.8, 2.8, 2.8, 3.3, 3.3, 3.3, 3.3, 3.3, 3.3]}, "guest's Bader charge, e": -1.87, "guest's Bader volume, Å³": 23.3, "guest's moment, μB": 0.0, "relaxation volume, Å³": -5.3, "those distances in the perfect crystal, Å": {"Nb": [2.86, 2.86, 2.86, 2.86, 2.86, 2.86, 2.86, 2.86, 3.3, 3.3, 3.3, 3.3, 3.3, 3.3]}, "guest's distance from the site, Å": 0.0, "largest move of a host atom, Å": 0.06, "strain energy of the fixed cell, eV": 0.01, "atoms around the guest (x y z from it, Å)": "Nb 1.62 1.62 -1.62; Nb -1.62 1.62 -1.62; Nb -1.62 -1.62 1.62; Nb 1.62 1.62 1.62; Nb 1.62 -1.62 -1.62; Nb -1.62 1.62 1.62; Nb -1.62 -1.62 -1.62; Nb 1.62 -1.62 1.62; Nb 0.00 3.30 0.00; Nb 3.30 0.00 0.00; Nb 0.00 0.00 -3.30; Nb -3.30 0.00 0.00; Nb 0.00 0.00 3.30; Nb 0.00 -3.30 0.00"}}}, "compared": {"each route's highest saddle over the guest on its lowest site, eV": {"by vacancies": {"r²SCAN": 4.67, "PBEsol": 4.7, "RPBE": 4.31, "optB86b-vdW": 4.57}}}, "run_times": ["r²SCAN relaxation of the perfect supercell, in our DFT code (108 atoms): 98 s on 16 vCPUs (AMD EPYC).", "r²SCAN single points at the full cutoff, on the fine mesh with a search for lower electronic states, and on the coarse mesh, in our DFT code, 2 runs (108 atoms): 44 to 48 s each on one H100.", "single points in PBEsol, RPBE, optB86b-vdW, in our DFT code, 2 runs (108 atoms): 12 to 13 s each on one H100.", "relaxations of a reference crystal or molecule in each functional, in our DFT code, 4 runs (1 to 2 atoms): 7 to 20 s each on 8 vCPUs (AMD EPYC).", "a search for single sites' forms with the learned potential PET-OMat-S 1.0, which only proposes structures (108 atoms): 74 s on 4 vCPUs (AMD EPYC).", "r²SCAN relaxations of one site, in our DFT code (108 atoms): 361 s on 8 vCPUs (AMD EPYC 9755)."]}